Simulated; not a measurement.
{"film": "PtSi", "face": "PtSi(011)", "precursor": "PtCl2(CO)2", "co_reactants": ["Si3H8"], "about": "A calculated cycle of thermal atomic layer deposition (ALD), in growth on one face of the film itself, so it says nothing of nucleation on another material. Its values are calculated, and use a measurement only where they say so. The precursor and the process may never have been tried, and volatility wasn't calculated. * marks an adsorbed species, (g) a gas and (s) a solid. Formulas show which atoms are joined, and no multiple bonds.", "caveat": "In rev-vdW-DF2's tests of this slab with Cl, CO and an adatom, a finer k-mesh than the energies' moved an energy of adsorption by up to 0.02 eV (1.4%), and more held layers by 0.11 eV (9.7%), where the percentages are of those energies' mean size.", "series": ["Thermal ALD on PtSi(011) with Si3H8, in which the metal's precursor changes", "Thermal ALD on PtSi(011) from PtCl2(CO)2, in which the co-reactant changes", "Thermal ALD from PtCl2(CO)2 and Si3H8, in which the film or its face changes"], "conditions": "PtCl2(CO)2 at 10 Pa for 2 s, then Si3H8 at 100 Pa for 10 s, each followed by 5 s in vacuum.", "method": {"slab": "The slab was cut from the crystal at rev-vdW-DF2's lattice (a = 5.657, b = 3.626, c = 5.967 Å), and is 8.2 Å thick, with its lowest 50% of atoms held and Si outermost. In rev-vdW-DF2 it had the lowest surface energy of 37 endings of 9 low-index faces that aren't polar, each in its smallest cell, at chemical potentials midway between those of the film's equilibria with its two neighbouring solids.", "dft": "Plane-wave PAW DFT in our DFT code. Each adsorbed fragment and each step was calculated alone on a slab about 11 to 14 Å wide. Learned potentials proposed poses and paths, and rev-vdW-DF2 gave the structures and the adsorbates' harmonic vibrations. r²SCAN+rVV10, optB88-vdW and RPBE are single points on those. optB88-vdW is close kin to rev-vdW-DF2, so their agreement shows little. RPBE has no dispersion, and can leave a molecule unbound on those structures, which acts as a false barrier to its landing, so its kinetics means little for bulky precursors.", "network": "The steps were listed by rule: the loss of each ligand, the scissions of small fragments, chosen transfers of H and of ligands, and the ways to volatile products. A step outside that list may be faster. A metal complex or silane that any of our cycles doses is taken only in the pose in which it lands, even where a step makes it on the face. Some have a form that is lower by 0.2 to about 2 eV, so such a step can be far too slow. No step here joins C* to C2*, which can matter. ", "rates": "Harmonic transition-state theory, on the adsorbates' own modes less a saddle's lowest, with those under 50 cm⁻¹ raised to that, and ideal gases with their full entropy. There's no tunnelling, and equivalent paths count once. Diffusion and a molecule's landing in its adsorbed state are assumed to have no barrier. An atom joins or leaves a solid, with no barrier, as a bare adatom. On a flat face a lone one usually lies well above the solid, so the last ligand may leave more easily at a real step or island. A metal atom can also do so with one of the face's O, as at a kink, and in a further run with one halogen. Either can give etching, which may or may not be real. Where DFT's layers of a compound film's own elements, or of Al or Zn, gather into islands, atoms also pass straight between those and the solids, which can speed etching as well as growth, though a step's values are a lone adatom's. Other atoms first have to leave theirs.", "simulation": "Our own mean-field rate equations, with 15 sites a nm² and nothing fitted to measurements, ran from the clean face for up to 100 cycles. Residues can go on building up for thousands, so even a growth that isn't marked as still changing may later fall, or stop. By-products never return, one with a metal, Si or B but no C or H leaves no faster than its vapour pressure in that functional allows (where it isn't also a reactant, and the calculated solids and 100 Pa of O2 can make it up; RPBE's is often many powers of ten above the others', and can give false etching), and the face keeps its structure. In a cycle, residues stay on top and block the face, and a solid that their chemical potentials favour is only noted. The precursor was also run by itself, on the steps that all its cycles on this face share, and once more with its metal's carbides, nitrides, oxides and phosphides free to grow and one atomic layer of the film within reach. Any carbon of its own can also become graphite, with no barrier, in a third such run, and in no other. In those three its own O, and its N except on a nitride, are crowded as its other fragments are. No other solid has a surface of its own, so the model can miss the growth of an oxide that ends a real window. The cycles ended sooner only where they repeated exactly, or were very slow to integrate. Any others are marked as still changing if their deposit varied by over 5% plus 0.005 atoms a nm² in the last 30, unless they swing. A swing's mean can depend on the time steps. The metal and each calculated compound of the film's two elements can grow, with no barrier to nucleation or to mixing, though a bare metal atom reaches a compound only through its pure solid, and one atomic layer of the earlier film can react in each cycle, or in the whole of a reactant's run by itself. Many windows rest on that depth. Pt2Si3 is left out, as it's unstable to PtSi and Si at 300 °C in all four functionals. Si or B that nothing takes up stays adsorbed, so its dose limits itself by assumption. Bare foreign adatoms that are under 1e-20 a site name no solid, unless the face also holds islands of them, or bare carbon chains. A gas whose solids weren't calculated is assumed to have another halide's vapour pressure: PtCl2 takes PtI2's. In rev-vdW-DF2 at 300 °C, 37 pairs of one metal's like chlorides, bromides and iodides, of which at least one was under 100 Pa, differed by a mean 0.8 powers of ten (6% of the free energy of vaporisation), and Mo's and Rh's fluorides by up to 4.", "crowding": "A fragment's binding weakens as in DFT's layers of it, or of one with the same two or more atoms other than H, and steeply beyond the densest, which a small cell can make too sharp for a large ligand. Any other, and NH3, is raised by the layer's spreading pressure times its van der Waals footprint, and if it's volatile by at most its binding. Any attraction in DFT's layers is left out, unless single atoms gather into islands. A gas with a calculated vapour pressure counts as volatile above 1e-4 Pa, a sharp switch that can itself start or stop the growth. Only this cycle's own layers lend their curves, so another cycle on this face may crowd the same fragment differently. A molecule that may lie on top of the layer takes almost no room, so one that evaporates slowly can pile up past a layer. A metal complex's saddle is raised as its reactants are, and any other by the mean of its two sides. There are no hydrogen bonds between unlike species, so NH3 and H2O are hindered too much. In 5678 of our rev-vdW-DF2 calculations of a fragment or a saddle in a layer of another, made after this rule was chosen, the mean rise was 0.52 eV, and 0.80 eV by this rule, whose mean error was 0.50 eV (77% of the rises' mean size). 40% of those layers were of O, CO, Cl or F, and 75% on pure metals. A full layer can jam, since a step's products need their whole size in it, which can give a false lack of growth. Growth can be very sensitive to those sizes: making one residue 7% smaller cut one cycle's a hundredfold, and giving fragments that differ only in H their own sizes, in place of one, moved some onsets by over 200 K, in several functionals alike. The model also assumes that H crowds only H, that bare metal atoms crowd only each other, that a co-reactant's own O, N, halogen, Si, B, Al or Zn species crowd only each other (but for O beside a halide or oxide precursor), and that all the rest crowd each other. In DFT's layers those groups do crowd each other. The assumption stands in for a real layer's defects and for reactions on top of it, so the groups' amounts can add up to more than a real face holds. One further run has a single group."}, "checks_against_measurements": ["This model missed our pass mark against published processes (70% of each outcome right, and temperatures within 50 K, better than guessing their median and 75% in order). So did an earlier version, whose cases guided its changes. It ran at its own doses, on flat faces, and is fitted to no case, but wasn't built blind to any. Growth counted, self-limited or not, at any temperature that the paper tried, unless one foreign solid stayed favoured. The figures are rev-vdW-DF2's. Its new cases are too few for a pass. Of 6 processes that grew the metal, it grew it in 3, but all of those are just old cases with one more dose. In 6 that grew an oxide or a nitride, it grew no metal, but nothing else either. For 7 precursors, its temperatures of decomposition were a mean 219 K from the published ones (42% of the absolute temperature; +162 K with its sign), or 120 K (23%; +40 K) if their carbon can become graphite, against 85 K for guessing their median. Many of the published ones are only upper bounds, and one is disputed. On the old cases, which are no test of the changes, it grew the metal in 19 of the 24 that did (RPBE in 4, and rev-vdW-DF2 in 2 if every adsorbate crowds every other), and wrongly in 3 of the 11 that didn't. It was off by 78 K (16%; +58 K) in 18 lowest reported temperatures of growth, against 47 K for guessing, and by 267 K (50%; +255 K) in 8 of decomposition, or 126 K (24%; +37 K) with graphite, against 86 K. Temperatures outside 50 to 650 °C count as those ends, and without graphite 9 of the 15 precursors didn't decompose below 650 °C. Most of the processes that grew the metal burn the ligands of Ru, Rh or Ir, and none confirms the model's growth from a chloride, or of a silicide or an aluminide.", "Against the tabulated enthalpies of 26 whole reactions of 12 precursors (halides, carbonyls and RuO₄), for each molecule of precursor, the mean absolute error was 1.57 eV (47% of the mean size) in rev-vdW-DF2, 1.59 (47%) in r²SCAN+rVV10, 1.94 (57%) in optB88-vdW and 1.76 (52%) in RPBE. Every one was too far uphill in every method, so the methods' spread doesn't show this error. VASP repeated three of them in all but RPBE, and was a further 0.05 to 0.36 eV uphill (2% to 13% of the error). In rev-vdW-DF2, 93 differences between them of over 0.3 eV (5.1 on average) were 15% off, and 95% had the right sign. So rev-vdW-DF2 missed our pass mark (0.5 eV and 15%). For 3 that burn two precursors' ligands, the mean absolute error was 5.53 eV (8.9% of the mean size) in rev-vdW-DF2, 4.46 (7.1%) in r²SCAN+rVV10, 5.67 (9.1%) in optB88-vdW and 4.88 (7.8%) in RPBE. So rev-vdW-DF2 missed our pass mark (the same).", "Against 15 barriers of small molecules on Ru, Rh, Ir and NiAl, derived from measurements (three are those of functionals that match molecular beams, one of them RPBE), the mean absolute error was 0.41 eV (46% of the mean size) in rev-vdW-DF2, 0.50 (55%) in r²SCAN+rVV10, 0.35 (39%) in optB88-vdW and 0.16 (18%) in RPBE. On average rev-vdW-DF2 put the 7 from the gas 0.56 eV (77%) too low, the 5 splittings on the surface 0.29 eV (31%) too low and the 3 recombinations 0.28 eV (22%) too high. In rev-vdW-DF2, 29 differences between them of over 0.2 eV (0.87 on average) were 58% off, and 86% had the right sign. So rev-vdW-DF2 missed our pass mark (0.2 eV and 25%, with differences under 50% off and 85% right in sign). RPBE met it. Trends between faces are barely tested. No measured case had a halogen, a precursor or a large ligand, or was on Mo or a silicide.", "Against 9 binding energies of H, O and small molecules on Ru, Rh and Ir, derived from measurements, the mean absolute error was 0.33 eV (29% of the mean size) in rev-vdW-DF2, 0.49 (43%) in r²SCAN+rVV10, 0.33 (29%) in optB88-vdW and 0.29 (25%) in RPBE. In rev-vdW-DF2, all of them were too strong. RPBE's error is mostly that of NH₃ and two alkanes, which it binds too weakly or not at all. In rev-vdW-DF2, 7 differences between them of over 0.2 eV (0.61 on average) were 25% off, and 100% had the right sign. So rev-vdW-DF2 missed our pass mark (0.2 eV and 25%, with differences under 50% off and 85% right in sign). Trends between faces are barely tested. No measured case had a halogen, a precursor or a large ligand, or was on Mo or a compound."], "this_network": {"fragments": 65, "steps": {"with a saddle": 96, "with no saddle on their lowest proposed path": 4, "with an estimated top": 3, "dropped, since a fragment of theirs falls apart by itself": 2}, "layers": 16}, "how_steps_are_given": "Each functional's list is the reaction energy and the barrier (electronic, in eV), and log10 of the rate constant per second at 200, 300 and 400 °C. All are for the bare face, and count from reactants that lie apart, so crowding changes them. A rate is the constant times each reactant's coverage, and a landing's is for one site at its dose's pressure. The bonds and the prefactor are rev-vdW-DF2's, and the prefactor goes with the electronic barrier at 300 °C. The lists of fastest steps rank only scissions, chosen transfers and desorption, and not additions or most other reverse steps, which may be faster.", "cycle": {"simulation": "rev-vdW-DF2's at 350 °C", "outcome": "self-limited growth; a dose converts or removes nearly all of the main solid within reach, so the amounts may depend on that assumed depth", "its last cycle's balance for each Pt atom, to two figures, without traces but with side reactions, which an endless supply of gas can make huge": "PtCl2(CO)2(g) + 0.59 Si3H8(g) → PtSi(s) + 0.21 SiCl4(g) + 0.57 SiCl2(g) + 2 CO(g) + 2.4 H2(g)", "route": "One closed route along that cycle's net flows, for one unit of PtSi. Others run beside it, so its net reaction needn't be the balance.", "net": {"reaction": "PtCl2(CO)2(g) + 2/3 Si3H8(g) → PtSi(s) + SiCl2(g) + 2 CO(g) + 8/3 H2(g)", "electronic energy, and free energy at 200, 300 and 400 °C with each gas at 1 bar, in eV": {"rev-vdW-DF2": [-0.68, -3.25, -3.74, -4.22], "r²SCAN+rVV10": [-0.41, -2.99, -3.47, -3.95], "optB88-vdW": [-0.58, -3.16, -3.64, -4.12], "RPBE": [-0.27, -2.85, -3.33, -3.81]}, "agreement": "The functionals agree on the sign at 300 °C, where they differ by up to 0.41 eV, or 12% of its mean size.", "by_other_methods": {"about": "Enthalpy at 298 K, partly from measurement. The gases and the solid's free atoms are in each method, in Gaussians, with rev-vdW-DF2's vibrations. The atoms condense by their elements' measured enthalpies of sublimation (CRC Handbook, 2000), and a compound forms from its elements in rev-vdW-DF2. It has no spin–orbit coupling, whose lowering of a heavy atom would put deposition further downhill. No rate or simulation uses it. Against the tabulated enthalpies of 12 reductions of gaseous halides and oxides by H₂, the mean absolute error was 0.46 eV (20% of the mean size) in ωB97M-V, 0.55 (23%) in ωB97M(2) and 0.35 (15%) in CCSD(T). So ωB97M-V missed our pass mark (0.5 eV and 15%). On the 26 reactions by which the slabs' methods were checked, the mean absolute error was 0.72 eV (21% of the mean size) in ωB97M-V, 0.85 (25%) in ωB97M(2) and 0.32 (9.4%) in CCSD(T). On the 3 that burn ligands, the mean absolute error was 1.68 eV (2.7% of the mean size) in ωB97M-V, 1.68 (2.7%) in ωB97M(2) and 0.32 (2.1%) in CCSD(T) (on the 1 that gave a value). No scored case had Rh or Ir.", "enthalpy_at_25_°C_eV": {"CCSD(T)": -1.59, "ωB97M-V": -1.92, "ωB97M(2)": -1.36}}}, "doses": [{"dose": "PtCl2(CO)2", "sum": "PtCl2(CO)2(g) + Si* → Pt* + SiCl2(g) + 2 CO(g)", "steps": [{"step": "PtCl2(CO)2(g) → PtCl2(CO)2*", "rev-vdW-DF2": [-1.77, 0.0, 3.7, 3.6, 3.6], "r²SCAN+rVV10": [-2.07, 0.0, 3.7, 3.6, 3.6], "optB88-vdW": [-1.81, 0.0, 3.7, 3.6, 3.6], "RPBE": [-0.18, 0.0, 1.0, 0.9, 0.8]}, {"step": "PtCl2(CO)2* → Pt(CO)2* + 2 Cl*, with no saddle by assumption", "note": "Many starts of PtCl2(CO)2* fell apart as they relaxed on the learned potential PET-MAD, so the simulation lets it split and rejoin with no saddle, beside any path that has one. DFT didn't test that.", "reaction_energy_eV": {"rev-vdW-DF2": -2.69, "r²SCAN+rVV10": -3.08, "optB88-vdW": -2.63, "RPBE": -3.33}}, {"step": "Pt(CO)2* → Pt(CO)* + CO*", "rev-vdW-DF2": [0.31, 0.62, 5.8, 6.9, 7.7], "r²SCAN+rVV10": [0.28, 0.75, 4.4, 5.8, 6.7], "optB88-vdW": [0.3, 0.6, 6.0, 7.1, 7.9], "RPBE": [0.2, 0.75, 4.4, 5.8, 6.7], "bonds_at_the_saddle": "Pt–C 2.75 Å", "log10_prefactor": 12.4}, {"step": "Pt(CO)* → Pt* + CO*", "rev-vdW-DF2": [1.42, 1.52, -3.3, -0.5, 1.4], "r²SCAN+rVV10": [1.51, 1.63, -4.5, -1.5, 0.6], "optB88-vdW": [1.4, 1.51, -3.3, -0.5, 1.4], "RPBE": [1.72, 1.84, -6.7, -3.4, -1.0], "bonds_at_the_saddle": "Pt–C 2.82 Å", "log10_prefactor": 12.8}, {"step": "CO* → CO(g)", "times": "2", "rev-vdW-DF2": [0.64, 0.64, 9.2, 10.2, 10.9], "r²SCAN+rVV10": [0.78, 0.78, 7.7, 9.0, 9.9], "optB88-vdW": [0.61, 0.61, 9.5, 10.5, 11.1], "RPBE": [0.34, 0.34, 12.4, 12.8, 13.1], "log10_prefactor": 15.9}, {"step": "Cl* + Si* → SiCl*", "rev-vdW-DF2": [0.25, 0.6, 6.0, 7.1, 7.9], "r²SCAN+rVV10": [0.47, 0.91, 2.8, 4.4, 5.6], "optB88-vdW": [0.22, 0.58, 6.2, 7.3, 8.1], "RPBE": [0.34, 0.79, 4.0, 5.5, 6.5], "bonds_at_the_saddle": "Si–Cl 2.35 Å", "log10_prefactor": 12.4}, {"step": "SiCl* + Cl* → SiCl2*", "rev-vdW-DF2": [0.47, 0.84, 3.8, 5.4, 6.5], "r²SCAN+rVV10": [0.6, 0.95, 2.7, 4.4, 5.6], "optB88-vdW": [0.43, 0.85, 3.8, 5.3, 6.4], "RPBE": [0.52, 0.99, 2.2, 4.0, 5.3], "bonds_at_the_saddle": "Si–Cl 3.04 Å", "log10_prefactor": 12.8}, {"step": "SiCl2* → SiCl2(g)", "rev-vdW-DF2": [2.11, 2.11, -4.5, -0.8, 1.8], "r²SCAN+rVV10": [2.44, 2.44, -7.9, -3.6, -0.6], "optB88-vdW": [2.11, 2.11, -4.5, -0.8, 1.8], "RPBE": [1.39, 1.39, 3.2, 5.6, 7.2], "log10_prefactor": 17.8}]}, {"dose": "Si3H8", "sum": "Pt* + 2/3 Si3H8(g) → PtSi(s) + 8/3 H2(g) + Si*", "steps": [{"step": "Si3H8(g) → Si3H8*", "times": "2/3", "rev-vdW-DF2": [-0.48, 0.0, 4.9, 4.9, 4.8], "r²SCAN+rVV10": [-0.51, 0.0, 4.9, 4.9, 4.8], "optB88-vdW": [-0.59, 0.0, 4.9, 4.9, 4.8], "RPBE": [0.3, 0.3, -2.2, -1.4, -0.8]}, {"step": "Si3H8* → SiH3SiHSiH3* + H*", "times": "2/3", "rev-vdW-DF2": [-1.47, 11.3, 11.4, 11.5], "r²SCAN+rVV10": [-1.77, 0.09, 12.0, 12.0, 12.0], "optB88-vdW": [-1.42, 0.21, 10.6, 10.9, 11.1], "RPBE": [-1.44, 0.19, 10.9, 11.1, 11.3], "bonds_at_the_saddle": "Si–H 1.73 Å", "log10_prefactor": 12.8}, {"step": "SiH3SiHSiH3* → SiH3SiH* + SiH3*", "times": "2/3", "rev-vdW-DF2": [-0.45, 0.68, 5.0, 6.2, 7.1], "r²SCAN+rVV10": [-0.47, 0.74, 4.3, 5.7, 6.6], "optB88-vdW": [-0.36, 0.77, 4.0, 5.4, 6.4], "RPBE": [-0.23, 0.98, 1.8, 3.6, 4.9], "bonds_at_the_saddle": "Si–Si 3.04 Å", "log10_prefactor": 12.2}, {"step": "SiH3SiH* → SiH3* + SiH*", "times": "2/3", "rev-vdW-DF2": [-0.47, 0.46, 8.1, 8.9, 9.4], "r²SCAN+rVV10": [-0.57, 0.38, 8.9, 9.6, 10.0], "optB88-vdW": [-0.45, 0.5, 7.7, 8.5, 9.1], "RPBE": [-0.52, 0.35, 9.2, 9.8, 10.2], "bonds_at_the_saddle": "Si–Si 2.65 Å", "log10_prefactor": 12.9}, {"step": "SiH3* → SiH2* + H*", "times": "4/3", "rev-vdW-DF2": [-0.28, 0.72, 4.3, 5.6, 6.5], "r²SCAN+rVV10": [-0.41, 0.74, 4.1, 5.4, 6.3], "optB88-vdW": [-0.21, 0.81, 3.4, 4.8, 5.8], "RPBE": [-0.11, 0.95, 1.8, 3.5, 4.7], "bonds_at_the_saddle": "Si–H 1.77 Å", "log10_prefactor": 11.9}, {"step": "SiH2* → SiH* + H*", "times": "4/3", "rev-vdW-DF2": [-0.39, 0.61, 7.3, 8.3, 9.0], "r²SCAN+rVV10": [-0.42, 0.65, 6.9, 8.0, 8.7], "optB88-vdW": [-0.35, 0.68, 6.6, 7.7, 8.5], "RPBE": [-0.4, 0.62, 7.3, 8.3, 9.0], "bonds_at_the_saddle": "Si–H 1.89 Å", "log10_prefactor": 13.7}, {"step": "SiH* → Si* + H*", "times": "2", "rev-vdW-DF2": [-0.32, 0.44, 9.1, 9.8, 10.3], "r²SCAN+rVV10": [-0.53, 0.49, 8.6, 9.4, 9.9], "optB88-vdW": [-0.29, 0.46, 8.8, 9.6, 10.1], "RPBE": [-0.44, 0.46, 8.8, 9.6, 10.1], "bonds_at_the_saddle": "Si–H 1.93 Å", "log10_prefactor": 13.6}, {"step": "2 H* → H2*", "times": "8/3", "rev-vdW-DF2": [1.23, 1.66, -3.5, -0.6, 1.4], "r²SCAN+rVV10": [1.59, 1.9, -6.1, -2.7, -0.3], "optB88-vdW": [1.2, 1.7, -4.0, -1.0, 1.1], "RPBE": [1.2, 1.7, -3.9, -0.9, 1.2], "bonds_at_the_saddle": "H–H 0.98 Å", "log10_prefactor": 14.0}, {"step": "H2* → H2(g)", "times": "8/3", "rev-vdW-DF2": [0.05, 0.05, 11.8, 11.7, 11.6], "r²SCAN+rVV10": [0.05, 0.05, 11.8, 11.8, 11.7], "optB88-vdW": [0.07, 0.07, 11.6, 11.5, 11.5], "RPBE": [-0.01, 0.0, 12.4, 12.3, 12.1], "log10_prefactor": 12.2}, {"step": "Pt* → Pt(s)", "reaction_energy_eV": {"rev-vdW-DF2": -0.51, "r²SCAN+rVV10": -0.51, "optB88-vdW": -0.49, "RPBE": -0.42}}, {"step": "Pt(s) + Si* → PtSi(s)", "reaction_energy_eV": {"rev-vdW-DF2": -1.54, "r²SCAN+rVV10": -1.6, "optB88-vdW": -1.52, "RPBE": -1.53}}]}]}, "competing_reactions": {"fastest_steps_of_each_reactant_and_ligand": {"PtCl2(CO)2*": [{"step": "PtCl2(CO)2* → PtCl(CO)2* + Cl*", "note": "Its lowest proposed path had no saddle. Any further barrier is the height of a pose on that path over the lowest one.", "rev-vdW-DF2": [-1.25, 0.0, 13.0, 13.1, 13.1], "r²SCAN+rVV10": [-1.48, 0.0, 13.0, 13.1, 13.1], "optB88-vdW": [-1.25, 0.0, 13.0, 13.1, 13.1], "RPBE": [-1.7, 0.0, 13.0, 13.1, 13.1], "log10_prefactor": 13.1}, {"step": "PtCl2(CO)2* → Pt(CO)2* + 2 Cl*, with no saddle by assumption", "values": "as above"}, {"step": "PtCl2(CO)2* → PtCl2(CO)* + CO*", "note": "Its top isn't a converged saddle, but is held where a learned potential's was.", "rev-vdW-DF2": [-0.44, 11.3, 11.6, 11.8], "r²SCAN+rVV10": [-0.62, 0.07, 12.2, 12.3, 12.4], "optB88-vdW": [-0.46, 0.09, 11.9, 12.1, 12.2], "RPBE": [-1.12, 0.0, 13.0, 13.1, 13.1], "log10_prefactor": 12.9}, {"step": "PtCl2(CO)2* → PtCl2(CO)2(g)", "rev-vdW-DF2": [1.77, 1.77, -1.2, 1.9, 4.1], "r²SCAN+rVV10": [2.07, 2.07, -4.4, -0.7, 1.8], "optB88-vdW": [1.81, 1.81, -1.7, 1.5, 3.8], "RPBE": [0.18, 0.18, 13.0, 13.1, 13.1], "log10_prefactor": 17.4}], "Si3H8*": [{"step": "Si3H8* → Si3H8(g)", "rev-vdW-DF2": [0.48, 0.48, 11.8, 12.5, 13.0], "r²SCAN+rVV10": [0.51, 0.51, 11.5, 12.3, 12.8], "optB88-vdW": [0.59, 0.59, 10.7, 11.6, 12.2], "RPBE": [-0.3, 0.0, 13.0, 13.1, 13.1], "log10_prefactor": 16.8}, {"step": "Si3H8* → SiH3SiHSiH3* + H*", "values": "as above"}, {"step": "Si3H8* → SiH3SiH2SiH2* + H*", "rev-vdW-DF2": [-1.37, 0.29, 9.2, 9.6, 9.9], "r²SCAN+rVV10": [-1.68, 0.18, 10.3, 10.5, 10.7], "optB88-vdW": [-1.32, 0.37, 8.2, 8.9, 9.3], "RPBE": [-1.36, 0.42, 7.7, 8.4, 8.9], "bonds_at_the_saddle": "Si–H 1.73 Å", "log10_prefactor": 12.1}], "CO*": [{"step": "CO* → CO(g)", "values": "as above"}, {"step": "CO* → C* + O*", "rev-vdW-DF2": [0.87, 2.24, -11.6, -7.5, -4.7], "r²SCAN+rVV10": [0.71, 2.41, -13.4, -9.0, -6.0], "optB88-vdW": [0.82, 2.19, -11.1, -7.1, -4.3], "RPBE": [1.08, 2.52, -14.6, -10.0, -6.7], "bonds_at_the_saddle": "C–O 2.20 Å", "log10_prefactor": 12.2}]}, "the_precursor_alone": {"about": "One dose and purge of the precursor on the clean face at 400 °C, in rev-vdW-DF2's simulation.", "gases_given_off_less_taken_up_per_nm2": {"CO(g)": 18, "PtCl2(CO)2(g)": -8.9, "SiCl4(g)": 3.1, "SiCl2(g)": 0.16, "Cl2(g)": 0.02}, "left_on_each_nm2": {"Pt*": 7.8, "Cl*": 5.1}, "one_of_its_routes": "PtCl2(CO)2(g) → Pt* + 2 CO(g) + 2 Cl*", "steps": [{"step": "PtCl2(CO)2(g) → PtCl2(CO)2*", "values": "as above"}, {"step": "PtCl2(CO)2* → Pt(CO)2* + 2 Cl*, with no saddle by assumption", "values": "as above"}, {"step": "Pt(CO)2* → Pt(CO)* + CO*", "values": "as above"}, {"step": "Pt(CO)* → Pt* + CO*", "values": "as above"}, {"step": "CO* → CO(g)", "times": "2", "values": "as above"}]}, "by_thermodynamics": {"about": "Each reactant's most favourable overall reaction by itself or with the film, whatever its rate, among the calculated solids and this network's gases, by rev-vdW-DF2's free energy at 300 °C.", "PtCl2(CO)2": {"reaction": "4 PtSi(s) + PtCl2(CO)2(g) → 5/2 Pt2Si(s) + SiO2(s) + 2 C(s) + 1/2 SiCl4(g)", "electronic energy, and free energy at 200, 300 and 400 °C with each gas at 1 bar, in eV": {"rev-vdW-DF2": [-7.6, -6.58, -6.39, -6.19], "r²SCAN+rVV10": [-8.56, -7.54, -7.35, -7.15], "optB88-vdW": [-7.96, -6.94, -6.74, -6.54], "RPBE": [-6.26, -5.24, -5.05, -4.85]}, "agreement": "The functionals agree on the sign at 300 °C, where they differ by up to 2.30 eV, or 36% of its mean size."}, "Si3H8": {"reaction": "Si3H8(g) → 3 Si(s) + 4 H2(g)", "electronic energy, and free energy at 200, 300 and 400 °C with each gas at 1 bar, in eV": {"rev-vdW-DF2": [-0.87, -2.29, -2.55, -2.82], "r²SCAN+rVV10": [-0.72, -2.15, -2.41, -2.68], "optB88-vdW": [-0.78, -2.2, -2.47, -2.74], "RPBE": [-0.21, -1.63, -1.89, -2.16]}, "agreement": "The functionals agree on the sign at 300 °C, where they differ by up to 0.66 eV, or 28% of its mean size."}}, "decomposition_in_the_gas": {"method": "Single points in Gaussian bases in our DFT code, on PBE0-D3(BJ) structures, for the single steps that a search with the learned potential OrbMol-v2 found likeliest. Saddles have transition-state theory's rates, and bonds that break without one a ceiling, from rejoining at every collision. The rates are for 10 Pa of the vapour in 100 Pa of N2, and are forward ones alone, so less is lost where the products rejoin. Surfaces, chains and routes of several steps aren't counted, and can be far faster. Against 5 measured rates of silanes' and aluminium alkyls' eliminations at high pressure, the rates were off by a mean factor of 18.1 in ωB97M-V, 19.8 in PBE0-D3(BJ) and 86.0 in r²SCAN-D4. As free-energy barriers, in ωB97M-V, 8 differences between them of over 0.2 eV (0.68 on average) were 29% off, and 100% had the right sign. So ωB97M-V missed our pass mark (tenfold, with differences under 50% off and 85% right in sign). No transition metal's rate was checked, nor the slowing at low pressure. These rates aren't in the simulation.", "PtCl2(CO)2": {"fastest_at_400_°C": "PtCl2(CO)2 → PtCl2(CO) + CO", "log10 of a ceiling on the calculated channels' forward rate per second at 200, 300 and 400 °C": {"ωB97M-V": [-1.7, 0.8, 2.4], "PBE0-D3(BJ)": [-3.1, -0.3, 1.5], "r²SCAN-D4": [-3.8, -0.8, 1.1], "ωB97M(2)": [-2.8, 0.0, 1.8], "CCSD(T)": [-2.1, 0.5, 2.2]}}, "Si3H8": {"fastest_at_400_°C": "Si3H8 → SiH3SiH + SiH4", "log10 of a ceiling on the calculated channels' forward rate per second at 200, 300 and 400 °C": {"ωB97M-V": [-6.4, -2.3, 0.6], "PBE0-D3(BJ)": [-8.8, -4.2, -1.2], "r²SCAN-D4": [-8.9, -4.2, -1.1], "ωB97M(2)": [-6.9, -2.7, 0.2], "CCSD(T)": [-7.0, -2.7, 0.2]}}}}, "simulated_growth": {"about": "Simulated every 25 °C. Growth is the metal's atoms a nm² in the last cycle, and counts from 0.15. It's unlimited, as in chemical vapour deposition, if it's over 30 or if a dose of the precursor by itself still deposits over a quarter as much after 200 to 1,900 s of it, on the shared steps, which lack any traps or routes that this cycle's add. That deposit may then still be changing, by tenfold or more. What one reactant deposits otherwise is named at about that share, and etching is a net loss of the metal. Such rates assume an endless supply of gas. Self-limited growth needn't be saturated, since the cycle may clear the residues that stop a reactant by itself. A window is where growth is self-limited, the metal's share of the deposit is within 9 at.% of the film's, the precursor doesn't go on depositing with its residues, and no foreign solid is named. One is named only if it's favoured at the end of every dose (in unlimited growth, of the precursor's), among the elements and the incomplete set of compounds, nearly all binary, that were calculated. The face also has to hold over one atom a nm² of each of its foreign elements, even if only in whole ligands, so a solid may be favoured within a window too. Of several, the one that gains most for each of its atoms is named, though another may be more stable. Wherever growth passed those tests as self-limited, up to five cycles were also run with the precursor's dose 100 times as long, and likewise with that of any co-reactant with Al or Zn. The precursor's part of a deposit is its metal, and that co-reactant's is all the rest. Unless that part was then under 4.5 atoms a nm², or under 7.5 times the usual growth, whole runs followed with the dose 10 and 100 times as long, and one that swings gives its mean. A rise from one length to the next is steep if each usual dose's length adds over 0.15 atoms a nm², and over a quarter of the usual growth. Growth doesn't count as self-limited where that part passes 45 atoms a nm² (80 for the precursor on a metal, with a co-reactant of Si or B, or with one of Al or Zn where the precursor alone deposits under 0.15) with or after a steep rise, even if it then levels off. Where the hundredfold dose gave under 45, but over 13.5 and over 22.5 times the usual growth, a dose 1,000 times as long was run too, which counts only if its own rise is steep. All those runs start from the clean face, which a longer dose can poison sooner, so a rise can be missed. The amounts are given up to 400 °C, and not for the further runs. All four functionals put every checked deposition from a halide, a carbonyl or RuO4 too far uphill, by about half of its enthalpy's mean size, so a lack of growth, or etching, may be false even where they agree.", "doubt": "Any metal from the precursor by itself grows at this compound face's rates, though it would soon cover the face, so such growth may be false. The precursor's carbon has no sink in the model's main runs, so any that stays shuts the face, and limits the growth by assumption. A lack of deposition by the precursor alone, or a window's upper end, is therefore no sign that it's stable. In the other limit, if its carbon can also become graphite with no barrier, which may be too easy, the precursor alone first goes on depositing at 450 °C in rev-vdW-DF2. Only bare C atoms and chains become graphite, so any other fragments can jam the face, and delay that by over 100 K. In rev-vdW-DF2 at 300 to 400 °C a dose converts or removes nearly all of the main solid in the one layer within reach, so with a deeper reach it might go on. Near or below the simulated amounts of Pt* and Si*, DFT's layers rebuild the face or react, so their saturation is unsure, and a real face may go on reacting.", "rev-vdW-DF2": {"°C": [100, 150, 200, 250, 300, 350, 400], "Pt in a cycle": [0, 0, 0.062, 1.8, 9.6, 16, 15], "Si in a cycle": [0, 0, 0.062, 1.8, 9.6, 16, 15], "Pt from the precursor alone, with no sink for its carbon": [0, 0, 0, 0, 0, 0, 0.042], "Pt from the precursor alone, if its residues can form solids, and its carbon graphite, with no barrier": [0, 0, 0, 0, 0, 0, 0.042], "atoms a nm² in a cycle with longer doses of PtCl2(CO)2": {"250 °C": {"times as long": [1, 10, 100], "Pt": [1.8, 3.5, 15], "Si": [1.8, 3.5, 15]}}, "still_changing_in_the_last_cycle": "125 °C", "C left in broken ligands by its first dose": [0, 0, 0, 0, 0, 0, 0], "at_200_°C_where_the_cycles_give_no_growth": {"left_on_each_nm2": {"Si*": 9.8, "Pt(CO)*": 6.0, "H*": 5.0, "SiCl*": 0.34}}}, "r²SCAN+rVV10": {"°C": [100, 150, 200, 250, 300, 350, 400], "Pt in a cycle": [0, 0, 0, 0.17, 3.0, 11, 18], "Si in a cycle": [0, 0, 0, 0.17, 3.0, 11, 18], "Pt from the precursor alone, with no sink for its carbon": [0, 0, 0, 0, 0, 0, 0], "Pt from the precursor alone, if its residues can form solids, and its carbon graphite, with no barrier": [0, 0, 0, 0, 0, 0, 0], "atoms a nm² in a cycle with longer doses of PtCl2(CO)2": {"275 °C": {"times as long": [1, 10, 100], "Pt": [0.81, 1.5, 9.2], "Si": [0.81, 1.5, 9.2]}}, "still_changing_in_the_last_cycle": "175 °C", "C left in broken ligands by its first dose": [0, 0, 0, 0, 0, 0, 0], "at_225_°C_where_the_cycles_give_no_growth": {"left_on_each_nm2": {"Si*": 7.9, "Pt(CO)*": 6.1, "H*": 5.1, "SiCl*": 2.5}}}, "optB88-vdW": {"°C": [100, 150, 200, 250, 300, 350, 400], "Pt in a cycle": [0, 0, 0.068, 2.0, 9.9, 15, 15], "Si in a cycle": [0, 0, 0.068, 2.0, 9.9, 15, 15], "Pt from the precursor alone, with no sink for its carbon": [0, 0, 0, 0, 0, -0.011, 0.03], "Pt from the precursor alone, if its residues can form solids, and its carbon graphite, with no barrier": [0, 0, 0, 0, 0, -0.011, 0.03], "atoms a nm² in a cycle with longer doses of PtCl2(CO)2": {"250 °C": {"times as long": [1, 10, 100], "Pt": [2.0, 3.8, 15], "Si": [2.0, 3.8, 15]}}, "still_changing_in_the_last_cycle": "125 °C", "C left in broken ligands by its first dose": [0, 0, 0, 0, 0, 0, 0], "at_200_°C_where_the_cycles_give_no_growth": {"left_on_each_nm2": {"Si*": 9.8, "Pt(CO)*": 6.0, "H*": 5.1, "SiCl*": 0.29}, "most_limiting_step": "Pt(CO)* → Pt* + CO*, in the dose and purge of Si3H8. Its barrier on the bare face is 1.51 eV. Made ten times faster both ways, it raises the growth a few cycles later from 0.068 to 0.65, the most of 15 tried that pile up no residue. Over the last 20 of 200 more cycles the mean growth is 0.65 with that haste, and 0.068 without. It makes a bare adatom, which real growth may not need."}}, "RPBE": {"°C": [100, 150, 200, 250, 300, 350, 400], "Pt in a cycle": [0, 0, 0, 0, 0.058, 0.33, 0.57], "Si in a cycle": [-0.0084, 0, 0, 0.011, 0.058, 0.17, 0.3], "Pt from the precursor alone, with no sink for its carbon": [0, 0, 0, 0, 0, 0, 0], "Pt from the precursor alone, if its residues can form solids, and its carbon graphite, with no barrier": [0, 0, 0, 0, 0, 0, 0], "still_changing_in_the_last_cycle": "125, 250 and 300 °C", "where_the_film_loses_almost_only_Si,_which_can't_last": "75 to 100 °C", "C left in broken ligands by its first dose": [0, 0, 0, 0, 0, 0, 0], "at_300_°C_where_the_cycles_give_no_growth": {"left_on_each_nm2": {"Pt(CO)*": 6.0, "H*": 1.0, "Si*": 0.69}, "most_limiting_step": "Pt(CO)* → Pt* + CO*, in the dose and purge of Si3H8. Its barrier on the bare face is 1.84 eV. Made ten times faster both ways, it raises the growth a few cycles later from 0.058 to 0.34, the most of 17 tried that pile up no residue. Over the last 20 of 200 more cycles the mean growth is 0.14 with that haste, and 0.058 without. It makes a bare adatom, which real growth may not need."}}, "rev-vdW-DF2, if every adsorbate crowds every other": {"50 to 275 °C": "no growth of PtSi", "325 to 425 °C": "no growth of PtSi", "450 to 650 °C": "unlimited growth, off the film's composition"}, "rev-vdW-DF2, if a metal atom can join or leave the film with one halogen, as at a kink": {"50 to 175 °C": "no growth of PtSi", "200 °C": "no growth of PtSi, with solid SiO2 favoured", "225 to 250 °C": "self-limited growth, with solid SiO2 favoured", "275 °C": "self-limited growth, with solid SiC favoured", "300 to 550 °C": "self-limited growth; a dose converts or removes nearly all of the main solid within reach, so the amounts may depend on that assumed depth", "575 to 650 °C": "unlimited growth; a dose converts or removes nearly all of the main solid within reach, so the amounts may depend on that assumed depth"}}, "one_simulated_cycle": {"about": "Cycle 5 of rev-vdW-DF2's simulation at 350 °C, on each nm². Only the largest amounts are given.", "doses": [{"dose": "PtCl2(CO)2", "gases_given_off_less_taken_up": {"CO(g)": 31, "PtCl2(CO)2(g)": -16, "SiCl2(g)": 8.8, "SiCl4(g)": 3.3, "HCl(g)": 0.21, "SiHCl3(g)": 0.04, "H2(g)": 0.015}, "left_after_its_purge": {"Pt*": 9.8, "Cl*": 5.1}, "change_in_solids": {"PtSi(s)": -7.5, "Pt2Si(s)": 6.5, "Pt3Si(s)": 0.047, "Pt(s)": 0.041}}, {"dose": "Si3H8", "gases_given_off_less_taken_up": {"H2(g)": 37, "Si3H8(g)": -9.2, "SiCl2(g)": 0.018, "HCl(g)": 0.0084}, "left_after_its_purge": {"Si*": 11, "Cl*": 5.0, "H*": 0.31}, "change_in_solids": {"PtSi(s)": 23, "Pt2Si(s)": -6.5, "Pt3Si(s)": -0.047, "Pt(s)": -0.041}}]}, "simulated_window_up_to_400_°C": {"rev-vdW-DF2": "300 to 400 °C", "r²SCAN+rVV10": "350 to 400 °C", "optB88-vdW": "300 to 400 °C", "RPBE": "none", "agreement": "The functionals disagree on whether there is one.", "rev-vdW-DF2, if every adsorbate crowds every other": "300 °C", "rev-vdW-DF2, if a metal atom can join or leave the film with one halogen, as at a kink": "300 to 400 °C", "what the precursor's own deposition leaves of each window if its carbon can also become graphite with no barrier": {"rev-vdW-DF2": "300 to 400 °C", "r²SCAN+rVV10": "350 to 400 °C", "optB88-vdW": "300 to 400 °C"}, "self-limited growth, without the window's other conditions": {"rev-vdW-DF2": "225 to 400 °C", "r²SCAN+rVV10": "250 to 400 °C", "optB88-vdW": "225 to 400 °C", "RPBE": "325 to 400 °C"}}}